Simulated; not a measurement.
{"formula": "Bi2MgMnO6", "space_group": "P2_1/c", "property": "effective masses", "method": {"name": "r²SCAN+U without spin–orbit coupling or phonons, as the bare bands' conductivity masses, averaged over each edge's carriers at 300 K", "program": "The DFT code and BoltzTraP2 26.3.1", "known_error": "We have no test on magnets, whose masses depend strongly on the functional and the U."}, "notes": ["A carrier's mass is the harmonic mean over directions.", "The distance to the next band is the least at one k-point, among the states within 0.1 eV of the edge.", "Spin–orbit coupling on its heavy atoms can change the masses markedly.", "The moments are held in their order, which a real crystal may have lost at 300 K. Another order, even of nearly the same energy, can halve or double a heavy mass.", "These masses can depend strongly on the U, and with the same U two codes differed by a quarter in one of our tests. Real carriers in such a crystal may hop as small polarons, which are left out.", "Coordinates of k are in the reciprocal axes of the conventional cell.", "The remaining notes are on the crystal's structure and ground state.", "In our tests on oxides, the gap in r²SCAN with a U missed measured ones by 0.5 eV on average, and was about as often too wide as too narrow.", "r²SCAN+U can choose the wrong magnetic order, or give one to a crystal that really has none."], "values": {"electron_mass_mₑ": 1.0, "electron_masses_by_direction_mₑ": {"along b": 0.88, "at 10° from a": 0.92, "at 10° from the normal to the ab plane": 1.3}, "electron_density_of_states_mass_mₑ": 1.0, "effective_density_of_conduction_states_at_300_K_per_cm3": 2.5e+19, "conduction_bottom_at": "zone-boundary point k = (0.5, 0.5, −0.5)", "distance_to_the_next_conduction_band_of_its_spin_eV": 0.32, "hole_mass_mₑ": 1.4, "hole_masses_by_direction_mₑ": {"at 8° from the normal to the ab plane": 0.75, "along b": 2.2, "at 8° from a": 2.5}, "hole_density_of_states_mass_mₑ": 1.6, "effective_density_of_valence_states_at_300_K_per_cm3": 5.3e+19, "valence_top_at": "zone-boundary point k = (0, 0.5, 0)", "distance_to_the_next_valence_band_of_its_spin_eV": 0.16}, "structure": {"cell": {"a": 5.365, "b": 5.633, "c": 9.407, "beta": 124.82}, "sites": [["Bi", "4e", 0.2332, 0.0549, 0.7406], ["Mg", "2a", 0, 0, 0], ["Mn", "2d", 0.5, 0, 0.5], ["O", "4e", 0.1726, 0.1884, 0.4667], ["O", "4e", 0.2567, 0.7225, 0.4515], ["O", "4e", 0.3444, 0.0298, 0.2605]], "relaxed_in": "r²SCAN+U (U = 1.7 eV on Mn)", "starting_structure": "a calculated one from the Alexandria database"}, "ground_state": {"method": "r²SCAN+U", "program": "dft", "energy_above_hull_meV_per_atom": 18, "magnetic_order": "antiferromagnetic"}, "run_times": {"this_property": ["r²SCAN+U single point with band energies, 5 runs (20 atoms, 168 k-points, spin-polarised): from 34 s (bands at 122 k-points) to 58 s (bands at 320 k-points) on 16 vCPUs (AMD EPYC), summing to 4.0 min.", "BoltzTraP2, band interpolation and Boltzmann transport (20 atoms, 8 bands, 642 irreducible k-points): 9 s on 4 vCPUs (AMD EPYC).", "Together these used 65 vCPU-minutes."]}}